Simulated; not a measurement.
{"formula": "CsOsCl6", "space_group": "R-3m", "property": "Bader charges", "method": {"name": "r²SCAN+rVV10, with Bader's analysis of the density", "program": "our DFT code", "known_error": "In our tests on over 100 crystals, our DFT code's and VASP's mean charges of an element differed by 0.01 e in the median, and by about 0.3 e at most, in perchlorates, where our DFT code's match a calculation with all the electrons."}, "notes": ["A Bader charge is not an oxidation state: in a salt it's usually smaller, and in an alloy it also counts how the atoms share the space.", "Our own script averages the atoms' charges, and gives any maximum of the density on a bond between two like atoms of a non-metal or metalloid to those atoms.", "The values leave out spin–orbit coupling.", "The remaining notes are on the crystal's structure and ground state.", "Without a U, the gap in r²SCAN+rVV10 of a compound with moments on an open d shell can be several times too narrow.", "With spin–orbit coupling a gap in r²SCAN+rVV10 is usually too narrow, so it needn't be nearer the real one than the gap without.", "The magnetic orders were compared without spin–orbit coupling, which is strong on Os, and can change which is lowest.", "r²SCAN+rVV10 can choose the wrong magnetic order, or give one to a crystal that really has none."], "values": {"mean_charges_e": {"Cs": 0.89, "Os": 1.74, "Cl": -0.44}, "mean_basin_volumes_Å3": {"Cs": 35.0, "Os": 12.9, "Cl": 29.8}}, "structure": {"cell": {"a": 9.516, "c": 8.663}, "sites": [["Cs", "3a", 0, 0, 0], ["Os", "3b", 0, 0, 0.5], ["Cl", "18h", 0.1141, 0.8859, 0.6542]], "relaxed_in": "r²SCAN+rVV10", "starting_structure": "a calculated one, made by putting other elements into a structure from the Materials Project or the Crystallography Open Database and relaxing it with the learned potential PET-OMat"}, "ground_state": {"method": "r²SCAN+rVV10", "program": "our DFT code", "energy_above_hull_meV_per_atom": 24, "magnetic_order": "antiferromagnetic"}, "notes_on_the_results": {"notes": ["The remaining notes are on the crystal's structure and ground state.", "The crystal lies 24 meV per atom above another structure of this formula, one from OQMD in space group C2/c."]}, "run_times": {"this_property": ["Our DFT code, r²SCAN+rVV10 single point with Bader charges (16 atoms, 80 k-points, spin-polarised): 17 s on 16 vCPUs (AMD EPYC)."]}}